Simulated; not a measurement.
{"formula": "K2CePaS4", "space_group": "P2/m", "property": "relaxed structure and formation energy", "method": {"name": "r²SCAN+rVV10", "program": "dft", "known_error": "On compounds of Pa to Cm in our tests, with or without rVV10, it missed over 50 measured formation enthalpies by 0.07 to 0.08 eV per atom and 147 volumes by 2.2% on average. Its competing phases and elements may have used any of our builds. Put on one zero, their energies agreed within 0.13 meV per atom in nine of ten, but about one magnetic run in fifty ended in another state."}, "notes": ["A learned potential took the relaxation's first steps, and DFT finished it. No distortion of lower symmetry was looked for, except any that an order of spins or orbitals brings, so the crystal may be unstable against one.", "The values with spin–orbit coupling rest on a further run, with no atom moved and the spins started along c. All the others leave it out. With Pa to Cm we haven't tested the coupling's effect on the formation energy against measurement, and it can differ much between functionals and between programs.", "The hull is built from a list of measured and predicted phases of these elements, in the same method. Most of those were relaxed by a learned potential and then loosely by DFT, which in a few left the potential's cell as it was.", "In our tests the cohesive energies of Th to Cm missed by up to 1 eV per atom.", "The states at the Fermi level are averaged over about 0.1 eV.", "A label such as K1 counts that element's sites, in the structure's order.", "The formation energy is relative to bcc K, fcc Ce, tetragonal Pa and orthorhombic S₈.", "Our list of phases has no other structure of this formula, so none was compared.", "Few compounds of Pa have been made, so a missing competing phase is likelier than usual.", "r²SCAN leaves the 4f electron of trivalent Ce at the Fermi level, which can make an insulator a metal. A partly filled 4f shell has several states in r²SCAN, and a calculation can end in one that is up to 0.1 eV per atom above the lowest.", "A partly filled 5f shell has several states in r²SCAN, and a calculation can end in one that is up to 0.1 eV per atom above the lowest, with another gap and another ranking of the magnetic orders.", "The moments on protactinium are the spins alone, without the orbital moment, which opposes the spin and is usually as large or larger. The real moments on protactinium, and their order, may be quite different, or they may vanish.", "Protactinium has no stable isotope, so this crystal is radioactive.", "r²SCAN puts the filled 5f levels of protactinium too high and the empty ones too low, which can close a gap.", "r²SCAN+rVV10 can give a metal moments that are too large, or that the real one lacks, and can choose the wrong order.", "The moment on Ce is the spin alone, without the orbital moment, which opposes the spin and is usually larger."], "values": {"formation_energy_eV_per_atom": -1.919, "energy_above_hull_meV_per_atom": 53, "cohesive_energy_eV_per_atom": 5.09, "band_gap_eV": 0.0, "states_at_fermi_level_per_eV_per_atom": 0.41, "unenhanced_sommerfeld_coefficient_mJ_per_K2_per_mol_of_atoms": 0.96, "density_g_per_cm3": 4.43, "volume_Å3_per_atom": 27.07, "magnetic_order": "antiferromagnetic", "kind_of_order_is_decided_in_this_method": true, "net_moment_μB_per_formula_unit": 0.0, "formation_energy_with_spin_orbit_eV_per_atom": -1.914, "band_gap_with_spin_orbit_eV": 0.0, "states_at_fermi_level_with_spin_orbit_per_eV_per_atom": 0.5, "dimensions_of_bonding": 3, "is_polar": false, "nearest_neighbours_Å": {"Pa–S": 2.8, "Ce–S": 2.87, "K–S": 3.15}, "neighbours": {"K1": "6 S (4 at 3.21 and 2 at 3.23 Å) [KS₆ octahedron, angles 80 to 100°]", "K2": "6 S (4 at 3.15 and 2 at 3.16 Å) [KS₆ octahedron, angles 80 to 100°]", "Ce": "6 S (4 at 2.87 and 2 at 2.89 Å) [CeS₆ octahedron, angles 85 to 95°]", "Pa": "6 S (2 at 2.80 and 4 at 2.82 Å) [PaS₆ octahedron, angles 86 to 94°]", "S1": "1 Pa at 2.80 Å, 2 Ce at 2.87 Å and 3 K (2 at 3.15 and 1 at 3.23 Å)", "S2": "2 Pa at 2.82 Å, 1 Ce at 2.89 Å and 3 K (1 at 3.16 and 2 at 3.21 Å)"}, "lowest_mixture_of_other_formulas": [{"formula": "KCeS2", "space_group": "R-3m", "share_of_atoms": 0.5, "formation_energy_eV_per_atom": -2.144, "structure_is_from": "the Materials Project"}, {"formula": "K2PaS3", "space_group": "C2/m", "share_of_atoms": 0.25, "formation_energy_eV_per_atom": -1.804, "structure_is_from": "Alexandria"}, {"formula": "KPa2S3", "space_group": "P6_3/mmc", "share_of_atoms": 0.25, "formation_energy_eV_per_atom": -1.797, "structure_is_by_analogy": true}], "energy_above_that_mixture_meV_per_atom": 53}, "structure": {"cell": {"a": 7.206, "b": 4.116, "c": 7.679, "beta": 108.05}, "sites": [["K", "1a", 0, 0, 0], ["K", "1e", 0.5, 0.5, 0], ["Ce", "1f", 0, 0.5, 0.5], ["Pa", "1g", 0.5, 0, 0.5], ["S", "2m", 0.246, 0, 0.7126], ["S", "2n", 0.2702, 0.5, 0.2899]], "relaxed_in": "r²SCAN+rVV10", "before_relaxation": {"source": "a calculated one from the Alexandria database", "space_group": "P2/m", "cell": {"a": 7.133, "b": 4.09, "c": 7.814, "beta": 107.51}, "sites": [["K", "1a", 0, 0, 0], ["K", "1e", 0.5, 0.5, 0], ["Ce", "1f", 0, 0.5, 0.5], ["Pa", "1g", 0.5, 0, 0.5], ["S", "2m", 0.2467, 0, 0.7086], ["S", "2n", 0.2731, 0.5, 0.2939]]}}, "notes_on_the_results": {"notes": ["Through its 6 S, Ce shares edges with 2 Ce and 4 Pa. Through its 6 S, Pa shares edges with 4 Ce and 2 Pa. That count leaves out K."]}, "run_times": {"relaxation_and_ground_state": ["The learned potential PET-MAD, first guess at the structure, which DFT may not use (8 atoms): 13 s on 4 vCPUs (AMD EPYC).", "r²SCAN+rVV10 single point (8 atoms, 48 k-points, spin-polarised): 89 s on 4 vCPUs (Intel Xeon).", "r²SCAN+rVV10 single point, 15 runs (spin-polarised): from 33 s (16 atoms, 84 k-points, light settings) to 8.0 min (16 atoms, 192 k-points) on 16 vCPUs, summing to 33 min.", "r²SCAN+rVV10 relaxation (8 atoms, 200 k-points, spin-polarised, 6 steps): 34 s on 16 vCPUs (Intel Xeon).", "r²SCAN+rVV10 single point (8 atoms, 144 k-points, light settings): 14 s on 4 vCPUs (Intel Xeon).", "r²SCAN+rVV10 single point, 2 runs (16 atoms, spin-polarised, light settings): 21 s (72 k-points) and 27 s (84 k-points) on 16 vCPUs (Intel Xeon).", "r²SCAN+rVV10 relaxation, with its SCF unconverged (16 atoms, 84 k-points, spin-polarised): 6.0 min on 16 vCPUs (Intel Xeon).", "r²SCAN+rVV10 relaxation (16 atoms, 84 k-points, spin-polarised, 5 steps): 13 min on 32 vCPUs (Intel Xeon).", "r²SCAN+rVV10 relaxation (8 atoms, 168 k-points, spin-polarised, 4 steps): 2.1 min on 16 vCPUs (Intel Xeon).", "r²SCAN+rVV10 single point with band energies (16 atoms, 192 k-points, bands at 154 k-points, spin-polarised): 4.0 min on 16 vCPUs (Intel Xeon).", "r²SCAN+rVV10 single point with density of states (16 atoms, 48 k-points, 384-point k-mesh for the density of states, spin-polarised): 4.6 min on 16 vCPUs (Intel Xeon).", "r²SCAN+rVV10+SOC single point with density of states (16 atoms, 48 k-points, 384-point k-mesh for the density of states): 19 min on 16 vCPUs (Intel Xeon).", "Together these used 26 vCPU-hours."]}}